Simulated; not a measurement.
{"material": "amorphous GaNbO₄ on GaN", "family": "amorphous insulators on GaN and silicon carbide", "design": {"channel": "GaN", "host": "Nb", "guest": "Ga", "share": 0.5, "nitrogen": 0}, "what": "one periodic stack of amorphous GaNbO₄ and GaN(0001), with two interfaces", "formula": "Ga139Nb19H18N120O85", "method": "Quenched from the melt with the learned potential PET-MAD, and partly relaxed in r²SCAN with the channel's inner planes held. The barriers use this stack's line-up, HSE06 edges for the channel, and dielectric-dependent PBE0 edges for the vibrating glass. The channel is two mirrored halves, whose backs are capped with hydrogen and face each other across a gap.", "check_against_measurements": {"summary": "Barriers for holes were compared with 18 photoemission values from three groups, mostly of simple oxides on GaN. A change of insulator within one group's values was 0.63 eV off, against 1.03 eV for predicting no change, but among the metal oxides alone it was hardly better than predicting no change. Barriers for electrons failed the same check (1.6 eV off, no better than no change), and oxynitrides, the interface's own dipole and the other properties are unchecked.", "properties": {"barrier for holes": {"bar": "missed, with an error in a change of 0.63 eV, where 0.5 was allowed and predicting no change gives 1.03", "least_change_taken_as_resolved": "0.65 eV"}}, "failed": {"barrier for electrons": "an error in a change of 1.63 eV, against a bar of 0.50 and 1.60 for predicting no change"}}, "known_limit": "Against 12 measured cases on GaN and SiC, ten of this method's conduction edges were within about 0.8 eV, as often high as low. MgO's was about 3 eV too low, and that of an oxide of Al and Ti 1.5 eV too high. So a change in the barrier for electrons between insulators was no better than predicting none.", "caveats": ["By our own rule, a cell is partly crystallised if its cations' strongest Bragg peak is over half a perfect crystal's. Glassy ones have 0.15 to 0.4 of it, and some lie between.", "The hybrid's gaps of these glasses can miss those of real films by about 2 eV either way. Silica's is 9.9 eV against a measured 8.9 (Afanas'ev and Stesmans, 2000), and MgO's barriers on GaN are 2.3 eV for holes and 0.1 for electrons, against a measured 1.2 and 2.8 (Supardan and colleagues, 2019)."], "against_photoemission": "This very pair wasn't compared. In the check's Ga₂O₃ on GaN, the insulator's conduction edge over the channel's valence edge is 0.38 eV below one group's measured value, and the barrier for holes is within 0.1 eV of one group's measured value. This design may miss by another amount.", "quench_ps": 13.8, "partly_crystallised": false, "strongest_bragg_peak_of_the_cations": 0.273, "barriers_ev": {"electrons": 1.095, "holes": 1.385}, "r2scan_gap_at_one_k_point_ev": 1.91, "largest_force_left_ev_angstrom": 0.089, "structure_from_learned_potential": {"lattice_angstrom": [[9.567, 5.524, 0.0], [-9.567, 5.524, 0.0], [0.0, 0.0, 51.122]], "sites_fractional": [["Ga", 0.0007, 0.5039, 0.5482], ["Ga", 0.1715, 0.8422, 0.5499], ["Ga", 0.0014, 0.0086, 0.5484], ["Ga", 0.1674, 0.337, 0.5497], ["Ga", 0.3356, 0.6679, 0.5477], ["Ga", 0.3369, 0.1699, 0.5479], ["Ga", 0.4985, 0.5008, 0.5474], ["Ga", 0.6681, 0.8366, 0.5479], ["Ga", 0.5002, 0.0005, 0.5469], ["Ga", 0.6717, 0.344, 0.548], ["Ga", 0.8358, 0.6719, 0.549], ["Ga", 0.8294, 0.1731, 0.5486], ["N", 0.1693, 0.6728, 0.5374], ["N", 0.3354, 0.0032, 0.5353], ["N", 0.1699, 0.1705, 0.5365], ["N", 0.332, 0.5005, 0.5358], ["N", 0.5024, 0.8347, 0.5352], ["N", 0.5023, 0.3361, 0.5352], ["N", 0.6682, 0.6692, 0.5366], ["N", 0.8323, 0.006, 0.5361], ["N", 0.6646, 0.1725, 0.5364], ["N", 0.8371, 0.5084, 0.5353], ["N", 0.0025, 0.8397, 0.5372], ["N", 0.9995, 0.3371, 0.5362], ["Ga", 0.1671, 0.6678, 0.4985], ["Ga", 0.3332, 0.0003, 0.4977], ["Ga", 0.1673, 0.1674, 0.4982], ["Ga", 0.3327, 0.4994, 0.4979], ["Ga", 0.5005, 0.8333, 0.4975], ["Ga", 0.5003, 0.3332, 0.4976], ["Ga", 0.6671, 0.6668, 0.4981], ["Ga", 0.8332, 0.0009, 0.498], ["Ga", 0.6667, 0.1677, 0.4979], ["Ga", 0.8338, 0.5012, 0.4976], ["Ga", 0.0007, 0.8342, 0.4985], ["Ga", 0.0002, 0.3338, 0.4982], ["N", 0.0, 0.5, 0.4855], ["N", 0.1667, 0.8333, 0.4855], ["N", 0.0, 0.0, 0.4855], ["N", 0.1667, 0.3333, 0.4855], ["N", 0.3333, 0.6667, 0.4855], ["N", 0.3333, 0.1667, 0.4855], ["N", 0.5, 0.5, 0.4855], ["N", 0.6667, 0.8333, 0.4855], ["N", 0.5, 0.0, 0.4855], ["N", 0.6667, 0.3333, 0.4855], ["N", 0.8333, 0.6667, 0.4855], ["N", 0.8333, 0.1667, 0.4855], ["Ga", 0.0, 0.5, 0.4472], ["Ga", 0.1667, 0.8333, 0.4472], ["Ga", 0.0, 0.0, 0.4472], ["Ga", 0.1667, 0.3333, 0.4472], ["Ga", 0.3333, 0.6667, 0.4472], ["Ga", 0.3333, 0.1667, 0.4472], ["Ga", 0.5, 0.5, 0.4472], ["Ga", 0.6667, 0.8333, 0.4472], ["Ga", 0.5, 0.0, 0.4472], ["Ga", 0.6667, 0.3333, 0.4472], ["Ga", 0.8333, 0.6667, 0.4472], ["Ga", 0.8333, 0.1667, 0.4472], ["N", 0.1667, 0.6667, 0.4347], ["N", 0.3333, 1.0, 0.4347], ["N", 0.1667, 0.1667, 0.4347], ["N", 0.3333, 0.5, 0.4347], ["N", 0.5, 0.8333, 0.4347], ["N", 0.5, 0.3333, 0.4347], ["N", 0.6667, 0.6667, 0.4347], ["N", 0.8333, 1.0, 0.4347], ["N", 0.6667, 0.1667, 0.4347], ["N", 0.8333, 0.5, 0.4347], ["N", 0.0, 0.8333, 0.4347], ["N", 1.0, 0.3333, 0.4347], ["Ga", 0.1667, 0.6667, 0.3964], ["Ga", 0.3333, 1.0, 0.3964], ["Ga", 0.1667, 0.1667, 0.3964], ["Ga", 0.3333, 0.5, 0.3964], ["Ga", 0.5, 0.8333, 0.3964], ["Ga", 0.5, 0.3333, 0.3964], ["Ga", 0.6667, 0.6667, 0.3964], ["Ga", 0.8333, 1.0, 0.3964], ["Ga", 0.6667, 0.1667, 0.3964], ["Ga", 0.8333, 0.5, 0.3964], ["Ga", 0.0, 0.8333, 0.3964], ["Ga", 1.0, 0.3333, 0.3964], ["N", 0.0, 0.5, 0.3839], ["N", 0.1667, 0.8333, 0.3839], ["N", 0.0, 0.0, 0.3839], ["N", 0.1667, 0.3333, 0.3839], ["N", 0.3333, 0.6667, 0.3839], ["N", 0.3333, 0.1667, 0.3839], ["N", 0.5, 0.5, 0.3839], ["N", 0.6667, 0.8333, 0.3839], ["N", 0.5, 0.0, 0.3839], ["N", 0.6667, 0.3333, 0.3839], ["N", 0.8333, 0.6667, 0.3839], ["N", 0.8333, 0.1667, 0.3839], ["Ga", 0.0, 0.5, 0.3456], ["Ga", 0.1667, 0.8333, 0.3456], ["Ga", 0.0, 0.0, 0.3456], ["Ga", 0.1667, 0.3333, 0.3456], ["Ga", 0.3333, 0.6667, 0.3456], ["Ga", 0.3333, 0.1667, 0.3456], ["Ga", 0.5, 0.5, 0.3456], ["Ga", 0.6667, 0.8333, 0.3456], ["Ga", 0.5, 0.0, 0.3456], ["Ga", 0.6667, 0.3333, 0.3456], ["Ga", 0.8333, 0.6667, 0.3456], ["Ga", 0.8333, 0.1667, 0.3456], ["N", 0.1667, 0.6667, 0.3331], ["N", 0.3333, 1.0, 0.3331], ["N", 0.1667, 0.1667, 0.3331], ["N", 0.3333, 0.5, 0.3331], ["N", 0.5, 0.8333, 0.3331], ["N", 0.5, 0.3333, 0.3331], ["N", 0.6667, 0.6667, 0.3331], ["N", 0.8333, 1.0, 0.3331], ["N", 0.6667, 0.1667, 0.3331], ["N", 0.8333, 0.5, 0.3331], ["N", 0.0, 0.8333, 0.3331], ["N", 1.0, 0.3333, 0.3331], ["H", 0.3333, 1.0, 0.3131], ["H", 0.1667, 0.1667, 0.3131], ["H", 0.3333, 0.5, 0.3131], ["H", 0.5, 0.8333, 0.3131], ["H", 0.6667, 0.6667, 0.3131], ["H", 0.6667, 0.1667, 0.3131], ["H", 0.8333, 0.5, 0.3131], ["H", 0.0, 0.8333, 0.3131], ["H", 1.0, 0.3333, 0.3131], ["Ga", 0.9999, 0.5019, 0.9979], ["Ga", 0.1614, 0.8286, 0.001], ["Ga", 0.9923, 0.9945, 0.9969], ["Ga", 0.1669, 0.3295, 0.9968], ["Ga", 0.3293, 0.6608, 0.0013], ["Ga", 0.329, 0.1631, 0.0006], ["Ga", 0.4985, 0.5006, 0.0003], ["Ga", 0.6615, 0.8256, 0.0051], ["Ga", 0.4987, 0.9993, 0.0019], ["Ga", 0.6698, 0.3318, 0.9992], ["Ga", 0.8289, 0.6631, 0.9993], ["Ga", 0.8297, 0.1611, 0.9994], ["N", 0.164, 0.6636, 0.0128], ["N", 0.3294, 0.9973, 0.013], ["N", 0.1603, 0.1604, 0.0116], ["N", 0.329, 0.4945, 0.0131], ["N", 0.4941, 0.8308, 0.0136], ["N", 0.5003, 0.3312, 0.0111], ["N", 0.6637, 0.6595, 0.0145], ["N", 0.8303, 0.9974, 0.0131], ["N", 0.6667, 0.1656, 0.0129], ["N", 0.8335, 0.4969, 0.0124], ["N", 0.996, 0.8314, 0.0118], ["N", 0.9988, 0.3316, 0.0097], ["Ga", 0.1658, 0.6658, 0.0508], ["Ga", 0.3325, 0.9997, 0.051], ["Ga", 0.165, 0.1658, 0.0498], ["Ga", 0.3324, 0.4985, 0.0507], ["Ga", 0.4985, 0.8329, 0.0516], ["Ga", 0.5007, 0.3334, 0.0502], ["Ga", 0.6666, 0.6645, 0.0517], ["Ga", 0.8347, 0.001, 0.0509], ["Ga", 0.6676, 0.1673, 0.0509], ["Ga", 0.8339, 0.4998, 0.0503], ["Ga", 0.9989, 0.8336, 0.0501], ["Ga", 0.0007, 0.3338, 0.0493], ["N", 0.0, 0.5, 0.0633], ["N", 0.1667, 0.8333, 0.0633], ["N", 0.0, 0.0, 0.0633], ["N", 0.1667, 0.3333, 0.0633], ["N", 0.3333, 0.6667, 0.0633], ["N", 0.3333, 0.1667, 0.0633], ["N", 0.5, 0.5, 0.0633], ["N", 0.6667, 0.8333, 0.0633], ["N", 0.5, 0.0, 0.0633], ["N", 0.6667, 0.3333, 0.0633], ["N", 0.8333, 0.6667, 0.0633], ["N", 0.8333, 0.1667, 0.0633], ["Ga", 0.0, 0.5, 0.1016], ["Ga", 0.1667, 0.8333, 0.1016], ["Ga", 0.0, 0.0, 0.1016], ["Ga", 0.1667, 0.3333, 0.1016], ["Ga", 0.3333, 0.6667, 0.1016], ["Ga", 0.3333, 0.1667, 0.1016], ["Ga", 0.5, 0.5, 0.1016], ["Ga", 0.6667, 0.8333, 0.1016], ["Ga", 0.5, 0.0, 0.1016], ["Ga", 0.6667, 0.3333, 0.1016], ["Ga", 0.8333, 0.6667, 0.1016], ["Ga", 0.8333, 0.1667, 0.1016], ["N", 0.1667, 0.6667, 0.1141], ["N", 0.3333, 1.0, 0.1141], ["N", 0.1667, 0.1667, 0.1141], ["N", 0.3333, 0.5, 0.1141], ["N", 0.5, 0.8333, 0.1141], ["N", 0.5, 0.3333, 0.1141], ["N", 0.6667, 0.6667, 0.1141], ["N", 0.8333, 1.0, 0.1141], ["N", 0.6667, 0.1667, 0.1141], ["N", 0.8333, 0.5, 0.1141], ["N", 0.0, 0.8333, 0.1141], ["N", 1.0, 0.3333, 0.1141], ["Ga", 0.1667, 0.6667, 0.1524], ["Ga", 0.3333, 1.0, 0.1524], ["Ga", 0.1667, 0.1667, 0.1524], ["Ga", 0.3333, 0.5, 0.1524], ["Ga", 0.5, 0.8333, 0.1524], ["Ga", 0.5, 0.3333, 0.1524], ["Ga", 0.6667, 0.6667, 0.1524], ["Ga", 0.8333, 1.0, 0.1524], ["Ga", 0.6667, 0.1667, 0.1524], ["Ga", 0.8333, 0.5, 0.1524], ["Ga", 0.0, 0.8333, 0.1524], ["Ga", 1.0, 0.3333, 0.1524], ["N", 0.0, 0.5, 0.1649], ["N", 0.1667, 0.8333, 0.1649], ["N", 0.0, 0.0, 0.1649], ["N", 0.1667, 0.3333, 0.1649], ["N", 0.3333, 0.6667, 0.1649], ["N", 0.3333, 0.1667, 0.1649], ["N", 0.5, 0.5, 0.1649], ["N", 0.6667, 0.8333, 0.1649], ["N", 0.5, 0.0, 0.1649], ["N", 0.6667, 0.3333, 0.1649], ["N", 0.8333, 0.6667, 0.1649], ["N", 0.8333, 0.1667, 0.1649], ["Ga", 0.0, 0.5, 0.2032], ["Ga", 0.1667, 0.8333, 0.2032], ["Ga", 0.0, 0.0, 0.2032], ["Ga", 0.1667, 0.3333, 0.2032], ["Ga", 0.3333, 0.6667, 0.2032], ["Ga", 0.3333, 0.1667, 0.2032], ["Ga", 0.5, 0.5, 0.2032], ["Ga", 0.6667, 0.8333, 0.2032], ["Ga", 0.5, 0.0, 0.2032], ["Ga", 0.6667, 0.3333, 0.2032], ["Ga", 0.8333, 0.6667, 0.2032], ["Ga", 0.8333, 0.1667, 0.2032], ["N", 0.1667, 0.6667, 0.2157], ["N", 0.3333, 1.0, 0.2157], ["N", 0.1667, 0.1667, 0.2157], ["N", 0.3333, 0.5, 0.2157], ["N", 0.5, 0.8333, 0.2157], ["N", 0.5, 0.3333, 0.2157], ["N", 0.6667, 0.6667, 0.2157], ["N", 0.8333, 1.0, 0.2157], ["N", 0.6667, 0.1667, 0.2157], ["N", 0.8333, 0.5, 0.2157], ["N", 0.0, 0.8333, 0.2157], ["N", 1.0, 0.3333, 0.2157], ["H", 0.3333, 1.0, 0.2357], ["H", 0.1667, 0.1667, 0.2357], ["H", 0.3333, 0.5, 0.2357], ["H", 0.5, 0.8333, 0.2357], ["H", 0.6667, 0.6667, 0.2357], ["H", 0.6667, 0.1667, 0.2357], ["H", 0.8333, 0.5, 0.2357], ["H", 0.0, 0.8333, 0.2357], ["H", 1.0, 0.3333, 0.2357], ["O", 0.4021, 0.0473, 0.7143], ["O", 0.7676, 0.0013, 0.674], ["Ga", 0.8394, 0.8514, 0.5996], ["Ga", 0.8025, 0.4029, 0.6688], ["O", 0.567, 0.3027, 0.8777], ["O", 0.488, 0.4631, 0.5825], ["O", 0.4377, 0.3356, 0.7986], ["O", 0.5609, 0.6052, 0.9186], ["O", 0.975, 0.9244, 0.6815], ["Ga", 0.483, 0.744, 0.7243], ["O", 0.3044, 0.0386, 0.6403], ["O", 0.9149, 0.1724, 0.6309], ["O", 0.4819, 0.7654, 0.687], ["O", 0.8574, 0.3049, 0.6879], ["O", 0.5142, 0.0239, 0.6695], ["Nb", 0.5843, 0.4517, 0.8994], ["O", 0.1844, 0.8379, 0.9646], ["O", 0.1468, 0.1756, 0.649], ["Nb", 0.4963, 0.8961, 0.9028], ["O", 0.0873, 0.6233, 0.9142], ["Ga", 0.5722, 0.6951, 0.8552], ["O", 0.6464, 0.9984, 0.626], ["Ga", 0.7871, 0.9543, 0.9516], ["O", 0.6384, 0.8777, 0.9271], ["O", 0.498, 0.0277, 0.9659], ["O", 0.1495, 0.3266, 0.5847], ["Nb", 0.8687, 0.5451, 0.608], ["O", 0.9784, 0.5253, 0.5835], ["O", 0.6116, 0.0926, 0.9141], ["O", 0.8497, 0.6974, 0.5864], ["O", 0.7079, 0.8106, 0.8327], ["O", 0.4144, 0.3314, 0.9174], ["O", 0.3315, 0.4938, 0.7709], ["Nb", 0.5159, 0.3432, 0.6032], ["O", 0.6714, 0.8306, 0.5851], ["Nb", 0.5372, 0.0794, 0.7423], ["O", 0.8292, 0.1924, 0.5849], ["Nb", 0.9036, 0.2199, 0.7153], ["Nb", 0.8377, 0.8092, 0.8098], ["O", 0.3739, 0.7044, 0.9195], ["Ga", 0.3366, 0.3243, 0.9489], ["O", 0.7043, 0.4904, 0.7432], ["Nb", 0.5938, 0.9117, 0.6605], ["O", 0.0095, 0.6676, 0.6295], ["O", 0.1188, 0.0242, 0.7392], ["O", 0.9156, 0.5952, 0.6773], ["Ga", 0.7329, 0.1892, 0.6161], ["O", 0.4227, 0.344, 0.6334], ["Ga", 0.32, 0.5895, 0.6819], ["O", 0.6218, 0.3743, 0.6743], ["O", 0.2786, 0.3123, 0.7206], ["O", 0.1829, 0.3173, 0.9617], ["Ga", 0.0929, 0.6641, 0.661], ["O", 0.4717, 0.5039, 0.9643], ["O", 0.0469, 0.348, 0.7357], ["Ga", 0.6604, 0.1545, 0.9475], ["Ga", 0.992, 0.1923, 0.5981], ["Ga", 0.8626, 0.7287, 0.684], ["O", 0.3758, 0.4576, 0.6738], ["Ga", 0.2264, 0.2737, 0.6821], ["O", 0.7121, 0.1668, 0.8529], ["Nb", 0.3373, 0.0122, 0.676], ["O", 0.3648, 0.8473, 0.6238], ["O", 0.6763, 0.5128, 0.6263], ["O", 0.3048, 0.5892, 0.7189], ["O", 0.9071, 0.7786, 0.7708], ["O", 0.327, 0.6536, 0.965], ["Ga", 0.9648, 0.9611, 0.717], ["Nb", 0.7403, 0.6584, 0.7491], ["Nb", 0.4973, 0.8108, 0.6048], ["O", 0.7096, 0.3273, 0.9627], ["O", 0.4337, 0.9691, 0.8752], ["Nb", 0.462, 0.5147, 0.7964], ["O", 0.6858, 0.6588, 0.6712], ["O", 0.9732, 0.0196, 0.5842], ["O", 0.3327, 0.1605, 0.9633], ["O", 0.3739, 0.6728, 0.5831], ["O", 0.8621, 0.0392, 0.7269], ["Nb", 0.3611, 0.0017, 0.607], ["O", 0.9688, 0.9955, 0.7987], ["O", 0.4928, 0.9682, 0.5827], ["O", 0.2093, 0.8946, 0.585], ["O", 0.5299, 0.743, 0.6366], ["O", 0.8681, 0.7633, 0.7198], ["O", 0.1993, 0.8315, 0.6785], ["O", 0.7977, 0.6336, 0.965], ["O", 0.5544, 0.18, 0.6148], ["Nb", 0.9615, 0.0637, 0.6546], ["O", 0.6437, 0.7944, 0.9696], ["Nb", 0.5519, 0.1463, 0.8601], ["O", 0.5975, 0.561, 0.8704], ["Ga", 0.3327, 0.0043, 0.9512], ["O", 0.2367, 0.0109, 0.7878], ["O", 0.4401, 0.5805, 0.8273], ["Nb", 0.5609, 0.4813, 0.6582], ["O", 0.0121, 0.5462, 0.9619], ["O", 0.7897, 0.1172, 0.9633], ["O", 0.3754, 0.1731, 0.5838], ["O", 0.8203, 0.3755, 0.6322], ["O", 0.4356, 0.1963, 0.7527], ["Ga", 0.8334, 0.5125, 0.9486], ["Ga", 0.2403, 0.4303, 0.7393], ["O", 0.5013, 0.8977, 0.7398], ["Nb", 0.4155, 0.1501, 0.7925], ["O", 0.747, 0.4892, 0.9165], ["Ga", 0.303, 0.1587, 0.7274], ["O", 0.652, 0.6403, 0.7873], ["O", 0.8852, 0.902, 0.6331], ["O", 0.1745, 0.5607, 0.6628], ["O", 0.5943, 0.6813, 0.7355], ["O", 0.6967, 0.3948, 0.5836], ["O", 0.9266, 0.7442, 0.8266], ["O", 0.3241, 0.8949, 0.9234], ["O", 0.4594, 0.1376, 0.8271], ["O", 0.5385, 0.805, 0.8769], ["Ga", 0.064, 0.9601, 0.7738], ["O", 0.9507, 0.9756, 0.962], ["Nb", 0.2011, 0.6972, 0.9396], ["Nb", 0.5036, 0.6778, 0.9435], ["O", 0.284, 0.1441, 0.6893], ["O", 0.0323, 0.1985, 0.6893], ["O", 0.54, 0.0895, 0.7797], ["O", 0.7183, 0.182, 0.7312]]}, "structure_after_r2scan": {"lattice_angstrom": [[9.567, 5.524, 0.0], [-9.567, 5.524, 0.0], [0.0, 0.0, 51.122]], "sites_fractional": [["Ga", 0.0013, 0.502, 0.5482], ["Ga", 0.172, 0.8407, 0.5505], ["Ga", 0.0021, 0.006, 0.5486], ["Ga", 0.1675, 0.3346, 0.5498], ["Ga", 0.3364, 0.6662, 0.5479], ["Ga", 0.3374, 0.1676, 0.5483], ["Ga", 0.4993, 0.4995, 0.5476], ["Ga", 0.6697, 0.8351, 0.5482], ["Ga", 0.5008, 0.9982, 0.5476], ["Ga", 0.6718, 0.3413, 0.548], ["Ga", 0.8363, 0.6693, 0.5493], ["Ga", 0.8306, 0.1711, 0.549], ["N", 0.1701, 0.6716, 0.5375], ["N", 0.3364, 0.0013, 0.5357], ["N", 0.1706, 0.1683, 0.5366], ["N", 0.3326, 0.4987, 0.5359], ["N", 0.5037, 0.8334, 0.5354], ["N", 0.5026, 0.3342, 0.5354], ["N", 0.6691, 0.6677, 0.5367], ["N", 0.8336, 0.0047, 0.5362], ["N", 0.6655, 0.1701, 0.5366], ["N", 0.8374, 0.5065, 0.5355], ["N", 0.0031, 0.8375, 0.5374], ["N", 0.9997, 0.3352, 0.5363], ["Ga", 0.1672, 0.6679, 0.4986], ["Ga", 0.3335, 0.0001, 0.4979], ["Ga", 0.1674, 0.1672, 0.4983], ["Ga", 0.3327, 0.4992, 0.4979], ["Ga", 0.5007, 0.8333, 0.4976], ["Ga", 0.5002, 0.333, 0.4977], ["Ga", 0.6672, 0.6667, 0.4982], ["Ga", 0.8333, 0.0009, 0.4981], ["Ga", 0.6667, 0.1673, 0.4981], ["Ga", 0.8338, 0.5011, 0.4977], ["Ga", 0.0007, 0.8339, 0.4986], ["Ga", 0.0001, 0.3335, 0.4982], ["N", 0.0, 0.5, 0.4855], ["N", 0.1667, 0.8333, 0.4855], ["N", 0.0, 0.0, 0.4855], ["N", 0.1667, 0.3333, 0.4855], ["N", 0.3333, 0.6667, 0.4855], ["N", 0.3333, 0.1667, 0.4855], ["N", 0.5, 0.5, 0.4855], ["N", 0.6667, 0.8333, 0.4855], ["N", 0.5, 0.0, 0.4855], ["N", 0.6667, 0.3333, 0.4855], ["N", 0.8333, 0.6667, 0.4855], ["N", 0.8333, 0.1667, 0.4855], ["Ga", 0.0, 0.5, 0.4472], ["Ga", 0.1667, 0.8333, 0.4472], ["Ga", 0.0, 0.0, 0.4472], ["Ga", 0.1667, 0.3333, 0.4472], ["Ga", 0.3333, 0.6667, 0.4472], ["Ga", 0.3333, 0.1667, 0.4472], ["Ga", 0.5, 0.5, 0.4472], ["Ga", 0.6667, 0.8333, 0.4472], ["Ga", 0.5, 0.0, 0.4472], ["Ga", 0.6667, 0.3333, 0.4472], ["Ga", 0.8333, 0.6667, 0.4472], ["Ga", 0.8333, 0.1667, 0.4472], ["N", 0.1667, 0.6667, 0.4347], ["N", 0.3333, 1.0, 0.4347], ["N", 0.1667, 0.1667, 0.4347], ["N", 0.3333, 0.5, 0.4347], ["N", 0.5, 0.8333, 0.4347], ["N", 0.5, 0.3333, 0.4347], ["N", 0.6667, 0.6667, 0.4347], ["N", 0.8333, 1.0, 0.4347], ["N", 0.6667, 0.1667, 0.4347], ["N", 0.8333, 0.5, 0.4347], ["N", 0.0, 0.8333, 0.4347], ["N", 1.0, 0.3333, 0.4347], ["Ga", 0.1667, 0.6667, 0.3964], ["Ga", 0.3333, 1.0, 0.3964], ["Ga", 0.1667, 0.1667, 0.3964], ["Ga", 0.3333, 0.5, 0.3964], ["Ga", 0.5, 0.8333, 0.3964], ["Ga", 0.5, 0.3333, 0.3964], ["Ga", 0.6667, 0.6667, 0.3964], ["Ga", 0.8333, 1.0, 0.3964], ["Ga", 0.6667, 0.1667, 0.3964], ["Ga", 0.8333, 0.5, 0.3964], ["Ga", 0.0, 0.8333, 0.3964], ["Ga", 1.0, 0.3333, 0.3964], ["N", 0.0, 0.5, 0.3839], ["N", 0.1667, 0.8333, 0.3839], ["N", 0.0, 0.0, 0.3839], ["N", 0.1667, 0.3333, 0.3839], ["N", 0.3333, 0.6667, 0.3839], ["N", 0.3333, 0.1667, 0.3839], ["N", 0.5, 0.5, 0.3839], ["N", 0.6667, 0.8333, 0.3839], ["N", 0.5, 0.0, 0.3839], ["N", 0.6667, 0.3333, 0.3839], ["N", 0.8333, 0.6667, 0.3839], ["N", 0.8333, 0.1667, 0.3839], ["Ga", 0.0, 0.5, 0.3456], ["Ga", 0.1667, 0.8333, 0.3456], ["Ga", 0.0, 0.0, 0.3456], ["Ga", 0.1667, 0.3333, 0.3456], ["Ga", 0.3333, 0.6667, 0.3456], ["Ga", 0.3333, 0.1667, 0.3456], ["Ga", 0.5, 0.5, 0.3456], ["Ga", 0.6667, 0.8333, 0.3456], ["Ga", 0.5, 0.0, 0.3456], ["Ga", 0.6667, 0.3333, 0.3456], ["Ga", 0.8333, 0.6667, 0.3456], ["Ga", 0.8333, 0.1667, 0.3456], ["N", 0.1667, 0.6667, 0.3331], ["N", 0.3333, 1.0, 0.3331], ["N", 0.1667, 0.1667, 0.3331], ["N", 0.3333, 0.5, 0.3331], ["N", 0.5, 0.8333, 0.3331], ["N", 0.5, 0.3333, 0.3331], ["N", 0.6667, 0.6667, 0.3331], ["N", 0.8333, 1.0, 0.3331], ["N", 0.6667, 0.1667, 0.3331], ["N", 0.8333, 0.5, 0.3331], ["N", 0.0, 0.8333, 0.3331], ["N", 1.0, 0.3333, 0.3331], ["H", 0.3333, 1.0, 0.3131], ["H", 0.1667, 0.1667, 0.3131], ["H", 0.3333, 0.5, 0.3131], ["H", 0.5, 0.8333, 0.3131], ["H", 0.6667, 0.6667, 0.3131], ["H", 0.6667, 0.1667, 0.3131], ["H", 0.8333, 0.5, 0.3131], ["H", 0.0, 0.8333, 0.3131], ["H", 1.0, 0.3333, 0.3131], ["Ga", 0.001, 0.5033, 0.9981], ["Ga", 0.1625, 0.8294, 0.0008], ["Ga", 0.9931, 0.9957, 0.9971], ["Ga", 0.1679, 0.3304, 0.9971], ["Ga", 0.3302, 0.6614, 0.0015], ["Ga", 0.3298, 0.1636, 0.0005], ["Ga", 0.4991, 0.5015, 0.0006], ["Ga", 0.6628, 0.8274, 0.005], ["Ga", 0.4997, 0.0007, 0.002], ["Ga", 0.671, 0.3329, 0.9993], ["Ga", 0.8299, 0.664, 0.9994], ["Ga", 0.8307, 0.1625, 0.9996], ["N", 0.1652, 0.6649, 0.0129], ["N", 0.3304, 0.9982, 0.013], ["N", 0.1617, 0.1612, 0.0116], ["N", 0.33, 0.4954, 0.0133], ["N", 0.4953, 0.8319, 0.0135], ["N", 0.5011, 0.332, 0.0111], ["N", 0.6648, 0.6611, 0.0143], ["N", 0.8313, 0.9987, 0.0132], ["N", 0.6678, 0.1668, 0.013], ["N", 0.8345, 0.4979, 0.0125], ["N", 0.9973, 0.8323, 0.0118], ["N", 1.0, 0.3328, 0.0099], ["Ga", 0.1659, 0.6661, 0.0508], ["Ga", 0.3324, 0.9998, 0.051], ["Ga", 0.1651, 0.1658, 0.0499], ["Ga", 0.3324, 0.4986, 0.0508], ["Ga", 0.4986, 0.8331, 0.0515], ["Ga", 0.5007, 0.3334, 0.0502], ["Ga", 0.6667, 0.6647, 0.0516], ["Ga", 0.8348, 0.0012, 0.051], ["Ga", 0.6677, 0.1675, 0.0509], ["Ga", 0.834, 0.4999, 0.0503], ["Ga", 0.9992, 0.8337, 0.05], ["Ga", 0.0008, 0.334, 0.0494], ["N", 0.0, 0.5, 0.0633], ["N", 0.1667, 0.8333, 0.0633], ["N", 0.0, 0.0, 0.0633], ["N", 0.1667, 0.3333, 0.0633], ["N", 0.3333, 0.6667, 0.0633], ["N", 0.3333, 0.1667, 0.0633], ["N", 0.5, 0.5, 0.0633], ["N", 0.6667, 0.8333, 0.0633], ["N", 0.5, 0.0, 0.0633], ["N", 0.6667, 0.3333, 0.0633], ["N", 0.8333, 0.6667, 0.0633], ["N", 0.8333, 0.1667, 0.0633], ["Ga", 0.0, 0.5, 0.1016], ["Ga", 0.1667, 0.8333, 0.1016], ["Ga", 0.0, 0.0, 0.1016], ["Ga", 0.1667, 0.3333, 0.1016], ["Ga", 0.3333, 0.6667, 0.1016], ["Ga", 0.3333, 0.1667, 0.1016], ["Ga", 0.5, 0.5, 0.1016], ["Ga", 0.6667, 0.8333, 0.1016], ["Ga", 0.5, 0.0, 0.1016], ["Ga", 0.6667, 0.3333, 0.1016], ["Ga", 0.8333, 0.6667, 0.1016], ["Ga", 0.8333, 0.1667, 0.1016], ["N", 0.1667, 0.6667, 0.1141], ["N", 0.3333, 1.0, 0.1141], ["N", 0.1667, 0.1667, 0.1141], ["N", 0.3333, 0.5, 0.1141], ["N", 0.5, 0.8333, 0.1141], ["N", 0.5, 0.3333, 0.1141], ["N", 0.6667, 0.6667, 0.1141], ["N", 0.8333, 1.0, 0.1141], ["N", 0.6667, 0.1667, 0.1141], ["N", 0.8333, 0.5, 0.1141], ["N", 0.0, 0.8333, 0.1141], ["N", 1.0, 0.3333, 0.1141], ["Ga", 0.1667, 0.6667, 0.1524], ["Ga", 0.3333, 1.0, 0.1524], ["Ga", 0.1667, 0.1667, 0.1524], ["Ga", 0.3333, 0.5, 0.1524], ["Ga", 0.5, 0.8333, 0.1524], ["Ga", 0.5, 0.3333, 0.1524], ["Ga", 0.6667, 0.6667, 0.1524], ["Ga", 0.8333, 1.0, 0.1524], ["Ga", 0.6667, 0.1667, 0.1524], ["Ga", 0.8333, 0.5, 0.1524], ["Ga", 0.0, 0.8333, 0.1524], ["Ga", 1.0, 0.3333, 0.1524], ["N", 0.0, 0.5, 0.1649], ["N", 0.1667, 0.8333, 0.1649], ["N", 0.0, 0.0, 0.1649], ["N", 0.1667, 0.3333, 0.1649], ["N", 0.3333, 0.6667, 0.1649], ["N", 0.3333, 0.1667, 0.1649], ["N", 0.5, 0.5, 0.1649], ["N", 0.6667, 0.8333, 0.1649], ["N", 0.5, 0.0, 0.1649], ["N", 0.6667, 0.3333, 0.1649], ["N", 0.8333, 0.6667, 0.1649], ["N", 0.8333, 0.1667, 0.1649], ["Ga", 0.0, 0.5, 0.2032], ["Ga", 0.1667, 0.8333, 0.2032], ["Ga", 0.0, 0.0, 0.2032], ["Ga", 0.1667, 0.3333, 0.2032], ["Ga", 0.3333, 0.6667, 0.2032], ["Ga", 0.3333, 0.1667, 0.2032], ["Ga", 0.5, 0.5, 0.2032], ["Ga", 0.6667, 0.8333, 0.2032], ["Ga", 0.5, 0.0, 0.2032], ["Ga", 0.6667, 0.3333, 0.2032], ["Ga", 0.8333, 0.6667, 0.2032], ["Ga", 0.8333, 0.1667, 0.2032], ["N", 0.1667, 0.6667, 0.2157], ["N", 0.3333, 1.0, 0.2157], ["N", 0.1667, 0.1667, 0.2157], ["N", 0.3333, 0.5, 0.2157], ["N", 0.5, 0.8333, 0.2157], ["N", 0.5, 0.3333, 0.2157], ["N", 0.6667, 0.6667, 0.2157], ["N", 0.8333, 1.0, 0.2157], ["N", 0.6667, 0.1667, 0.2157], ["N", 0.8333, 0.5, 0.2157], ["N", 0.0, 0.8333, 0.2157], ["N", 1.0, 0.3333, 0.2157], ["H", 0.3333, 1.0, 0.2357], ["H", 0.1667, 0.1667, 0.2357], ["H", 0.3333, 0.5, 0.2357], ["H", 0.5, 0.8333, 0.2357], ["H", 0.6667, 0.6667, 0.2357], ["H", 0.6667, 0.1667, 0.2357], ["H", 0.8333, 0.5, 0.2357], ["H", 0.0, 0.8333, 0.2357], ["H", 1.0, 0.3333, 0.2357], ["O", 0.4012, 0.9955, 0.7141], ["O", 0.7747, 0.9911, 0.6747], ["Ga", 0.8421, 0.8441, 0.6002], ["Ga", 0.8023, 0.3824, 0.6684], ["O", 0.5693, 0.3057, 0.8774], ["O", 0.492, 0.4638, 0.5827], ["O", 0.4319, 0.3238, 0.7953], ["O", 0.5761, 0.6139, 0.9194], ["O", 0.9745, 0.9033, 0.6829], ["Ga", 0.485, 0.7227, 0.7247], ["O", 0.3062, 0.0265, 0.6417], ["O", 0.9326, 0.1589, 0.6319], ["O", 0.4893, 0.7529, 0.6874], ["O", 0.8541, 0.2824, 0.6877], ["O", 0.5166, 0.0087, 0.6691], ["Nb", 0.5877, 0.4547, 0.8993], ["O", 0.1892, 0.8392, 0.9646], ["O", 0.1561, 0.1541, 0.6523], ["Nb", 0.4989, 0.8982, 0.9029], ["O", 0.0974, 0.6173, 0.9142], ["Ga", 0.5612, 0.6892, 0.8546], ["O", 0.6539, 0.9952, 0.6265], ["Ga", 0.791, 0.9587, 0.9511], ["O", 0.6423, 0.8835, 0.9267], ["O", 0.5006, 0.0327, 0.9662], ["O", 0.1493, 0.3201, 0.5847], ["Nb", 0.8668, 0.5335, 0.6081], ["O", 0.9774, 0.5157, 0.5836], ["O", 0.6112, 0.0965, 0.9142], ["O", 0.8481, 0.6872, 0.5868], ["O", 0.6863, 0.8055, 0.8307], ["O", 0.4192, 0.339, 0.9176], ["O", 0.3175, 0.4857, 0.7713], ["Nb", 0.5136, 0.3387, 0.6031], ["O", 0.6754, 0.8276, 0.5854], ["Nb", 0.5329, 0.0473, 0.7431], ["O", 0.8296, 0.1839, 0.5856], ["Nb", 0.8979, 0.1955, 0.715], ["Nb", 0.82, 0.7972, 0.81], ["O", 0.3797, 0.7048, 0.9198], ["Ga", 0.3384, 0.3263, 0.949], ["O", 0.7041, 0.4681, 0.7486], ["Nb", 0.6013, 0.902, 0.6608], ["O", 0.005, 0.6514, 0.6303], ["O", 0.1114, 0.0054, 0.7411], ["O", 0.9167, 0.5732, 0.6779], ["Ga", 0.7206, 0.1791, 0.6145], ["O", 0.4223, 0.3379, 0.6335], ["Ga", 0.3254, 0.5768, 0.6817], ["O", 0.6218, 0.3536, 0.6745], ["O", 0.2701, 0.2997, 0.7226], ["O", 0.1849, 0.3192, 0.9621], ["Ga", 0.0934, 0.6462, 0.661], ["O", 0.4733, 0.5054, 0.9646], ["O", 0.0349, 0.3282, 0.7359], ["Ga", 0.663, 0.1575, 0.9475], ["Ga", 0.9936, 0.1843, 0.5984], ["Ga", 0.8645, 0.7079, 0.6846], ["O", 0.3798, 0.4411, 0.6757], ["Ga", 0.2299, 0.256, 0.6841], ["O", 0.7171, 0.1673, 0.855], ["Nb", 0.3397, 0.9921, 0.6785], ["O", 0.3671, 0.8405, 0.6238], ["O", 0.6773, 0.4975, 0.6269], ["O", 0.3018, 0.5758, 0.7185], ["O", 0.8999, 0.7665, 0.7719], ["O", 0.3298, 0.654, 0.9653], ["Ga", 0.9579, 0.9341, 0.7184], ["Nb", 0.7361, 0.6366, 0.7504], ["Nb", 0.5008, 0.8076, 0.6047], ["O", 0.7122, 0.3299, 0.9629], ["O", 0.4367, 0.974, 0.8755], ["Nb", 0.4506, 0.5023, 0.7958], ["O", 0.6868, 0.6404, 0.6719], ["O", 0.9748, 0.0119, 0.5845], ["O", 0.3336, 0.1612, 0.9631], ["O", 0.3759, 0.6708, 0.5831], ["O", 0.8578, 0.0159, 0.7275], ["Nb", 0.3573, 0.9937, 0.6084], ["O", 0.9651, 0.9824, 0.8006], ["O", 0.4981, 0.968, 0.5834], ["O", 0.2066, 0.8868, 0.5858], ["O", 0.5338, 0.7382, 0.6363], ["O", 0.8651, 0.7362, 0.7206], ["O", 0.1969, 0.813, 0.6785], ["O", 0.8027, 0.6366, 0.965], ["O", 0.5484, 0.1733, 0.6157], ["Nb", 0.9677, 0.0482, 0.6556], ["O", 0.6478, 0.8, 0.9695], ["Nb", 0.5562, 0.1492, 0.8602], ["O", 0.595, 0.5632, 0.8707], ["Ga", 0.3356, 0.0052, 0.9509], ["O", 0.2343, 1.0, 0.7897], ["O", 0.4297, 0.5609, 0.8274], ["Nb", 0.5621, 0.4639, 0.6592], ["O", 0.0149, 0.5486, 0.9622], ["O", 0.7916, 0.1198, 0.9635], ["O", 0.3729, 0.1684, 0.5842], ["O", 0.8206, 0.3597, 0.6317], ["O", 0.4277, 0.1638, 0.751], ["Ga", 0.8362, 0.5143, 0.9484], ["Ga", 0.2278, 0.42, 0.7399], ["O", 0.5069, 0.8681, 0.7439], ["Nb", 0.4158, 0.1392, 0.7922], ["O", 0.7506, 0.4906, 0.9164], ["Ga", 0.2894, 0.1471, 0.7301], ["O", 0.6401, 0.6316, 0.7871], ["O", 0.8859, 0.8837, 0.6341], ["O", 0.1817, 0.5489, 0.6621], ["O", 0.5854, 0.6441, 0.7344], ["O", 0.6944, 0.383, 0.5838], ["O", 0.8898, 0.7194, 0.8286], ["O", 0.3284, 0.8936, 0.9235], ["O", 0.4676, 0.1399, 0.8265], ["O", 0.5333, 0.8014, 0.8769], ["Ga", 0.0595, 0.9443, 0.7761], ["O", 0.9532, 0.9794, 0.9622], ["Nb", 0.206, 0.6958, 0.94], ["Nb", 0.5095, 0.68, 0.9435], ["O", 0.2957, 0.1308, 0.6933], ["O", 0.0339, 0.1793, 0.6905], ["O", 0.5365, 0.072, 0.7801], ["O", 0.7116, 0.1528, 0.7309]]}, "definitions": "The barrier for holes is the channel's valence edge less the insulator's, and that for electrons is the insulator's conduction edge less the channel's. By our own rule, the glass's valence edge passes over one filled level for every 20 anions, which in oxides usually puts it 0.2 to 0.7 eV under the highest, and with nitrogen can put it further. Its conduction edge passes over up to as many empty levels that are spread over fewer than ten atoms.", "run_times": ["r²SCAN and HSE06 on the channel's crystal (4 atoms): 11 s on 16 vCPUs (Intel Xeon).", "melt, quench and vibrations of the glass with PET-MAD, 6 runs (108 atoms): 2,127 to 2,762 s each on 4 vCPUs (AMD EPYC).", "r²SCAN relaxation of the glass in the DFT code, 6 runs (108 atoms): 172 to 820 s each on 16 vCPUs (AMD EPYC, Intel Xeon).", "levels of the glass in the DFT code, once with HSE06 and twice with dielectric-dependent PBE0, 6 runs (108 atoms): 312 to 695 s each on 16 vCPUs (AMD EPYC, Intel Xeon).", "melt and quench of the insulator on the channel with PET-MAD, 10 runs (291 atoms): 817 to 1,413 s each on 16 vCPUs (AMD EPYC, Intel Xeon).", "r²SCAN relaxation of the stack in the DFT code, 10 runs (381 atoms): 419 to 1,259 s each on 16 vCPUs (AMD EPYC, Intel Xeon)."]}